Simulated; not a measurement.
{"formula": "MgICl", "space_group": "C2/m", "property": "spin–orbit splittings at the band edges", "method": {"name": "r²SCAN with spin–orbit coupling", "program": "dft", "known_error": "In our tests on 11 semiconductors with no atom heavier than tellurium, r²SCAN's split-off energies were typically 5% under the measured ones (in Carrier and Wei, arXiv:cond-mat/0403409), while its gaps are usually too narrow, and its spin splittings have had only one test against measurement (Sakano et al., arXiv:1205.3005)."}, "notes": ["The bands, and so the gap, were made self-consistent with spin–orbit coupling, with no atom moved.", "The crystal has an inversion, which with time reversal keeps every level twofold, so no band's spins are split.", "Coordinates of k are in the reciprocal axes of the conventional cell.", "The remaining notes are on the crystal's structure and ground state.", "The gap of a halide in r²SCAN+rVV10 is typically 25 to 35% too narrow, by our tests.", "With spin–orbit coupling a gap in r²SCAN+rVV10 is usually too narrow, so it needn't be nearer the real one than the gap without."], "values": {"r²SCAN_gap_without_the_coupling_eV": 4.46, "r²SCAN_gap_with_the_coupling_eV": 4.34, "valence_top_at": "Γ", "conduction_bottom_at": "near k = (0.85, 0, 0.03)", "valence_spin_splitting_meV": 0, "valence_spin_splitting_coefficient_α_eV_Å": 0, "conduction_spin_splitting_meV": 0, "conduction_spin_splitting_coefficient_α_eV_Å": 0}, "structure": {"cell": {"a": 13.783, "b": 3.945, "c": 6.65, "beta": 109.84}, "sites": [["Mg", "4i", 0.2505, 0, 0.2364], ["I", "4i", 0.3852, 0, 0.6761], ["Cl", "4i", 0.1518, 0, 0.8451]], "relaxed_in": "r²SCAN+rVV10", "starting_structure": "a calculated one from the Alexandria database"}, "ground_state": {"method": "r²SCAN+rVV10", "program": "dft", "energy_above_hull_meV_per_atom": 21, "magnetic_order": "none"}, "notes_on_the_results": {"notes": ["Without the coupling, neither edge is a threefold level that lies clear of the other bands, so no split-off energy is given."]}, "run_times": {"this_property": ["r²SCAN single point, 2 runs (6 atoms): 9 s (60 k-points) and 18 s (240 k-points) on 4 vCPUs (Intel Xeon).", "r²SCAN single point with band energies, 3 runs (6 atoms, 60 k-points): from 8 s (bands at 10 k-points) to 12 s (bands at 132 k-points) on 4 vCPUs (Intel Xeon), summing to 29 s.", "r²SCAN+SOC single point with band energies (6 atoms, 60 k-points, with a search for the band edges over many further k-points): 8 s on 16 vCPUs (Intel Xeon).", "Together these used 5.9 vCPU-minutes."]}}